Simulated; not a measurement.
{"formula": "RbKPoSe4", "space_group": "Cm", "property": "relaxed structure and formation energy", "method": {"name": "r²SCAN+rVV10", "program": "dft", "known_error": "On compounds with a large volume per atom in our tests, it missed measured formation enthalpies by 0.06 eV per atom and volumes by 1.7% on average."}, "notes": ["A learned potential took the relaxation's first steps, and DFT finished it. No distortion of lower symmetry was looked for, except any that an order of spins or orbitals brings, so the crystal may be unstable against one.", "The values with spin–orbit coupling rest on a further run, with no atom moved. All the others leave it out.", "The hull is built from a list of measured and predicted phases of these elements, in the same method. Most of those were relaxed by a learned potential and then loosely by DFT, which in a few left the potential's cell as it was.", "Without spin–orbit coupling, which lowers free atoms of Tl, Pb, Bi and Po, the cohesive energy is too high.", "The density takes Po's mass number as 209.", "A label such as Se1 counts that element's sites, in the structure's order.", "Our list of phases has no other structure of this formula, so none was compared.", "Nearly all the compounds of Po from which the hull is built are copies of like elements' compounds, so a missing competing phase is likelier than usual.", "Polonium has no stable isotope, so this crystal is radioactive."], "caution": "Some of these results are doubtful; see the notes after them.", "values": {"formation_energy_eV_per_atom": -0.764, "energy_above_hull_meV_per_atom": 3, "cohesive_energy_eV_per_atom": 2.91, "band_gap_eV": 1.01, "gap_is_direct": false, "least_direct_gap_eV": 1.28, "density_g_per_cm3": 4.91, "volume_Å3_per_atom": 31.4, "magnetic_order": "none", "formation_energy_with_spin_orbit_eV_per_atom": -0.754, "band_gap_with_spin_orbit_eV": 0.96, "least_direct_gap_with_spin_orbit_eV": 1.25, "dimensions_of_bonding": 3, "is_polar": true, "nearest_neighbours_Å": {"Se–Se": 2.39, "Po–Se": 2.89, "K–Se": 3.42, "Rb–Se": 3.43}, "neighbours": {"Rb": "8 Se at 3.43 to 3.59 Å", "K": "8 Se at 3.42 to 3.57 Å", "Po": "4 Se at 2.89 Å [PoSe₄ square]", "Se1": "1 Se at 2.39 Å, 1 Po at 2.89 Å (Se–Se–Po 104°), 2 K at 3.42 and 3.48 Å and 2 Rb at 3.50 and 3.59 Å", "Se2": "1 Se at 2.39 Å, 1 Po at 2.89 Å (Se–Se–Po 103°), 2 Rb at 3.43 and 3.47 Å and 2 K at 3.49 and 3.57 Å"}, "shortest_distances_of_other_pairs_Å": {"K–Po": 3.76, "Rb–Po": 3.77, "Rb–K": 3.85}, "lowest_mixture_of_other_formulas": [{"formula": "K2PoSe4", "space_group": "C2/m", "share_of_atoms": 0.5, "formation_energy_eV_per_atom": -0.76, "structure_is_by_analogy": true}, {"formula": "Rb2PoSe4", "space_group": "C2/m", "share_of_atoms": 0.5, "formation_energy_eV_per_atom": -0.773, "structure_is_by_analogy": true}], "energy_above_that_mixture_meV_per_atom": 3}, "structure": {"cell": {"a": 10.792, "b": 8.523, "c": 5.313, "beta": 115.9}, "sites": [["Rb", "2a", 0, 0, 0], ["K", "2a", 0.3508, 0, 0.6491], ["Po", "2a", 0.6757, 0, 0.3229], ["Se", "4b", 0.0882, 0.2569, 0.5892], ["Se", "4b", 0.2634, 0.2541, 0.0608]], "relaxed_in": "r²SCAN+rVV10", "before_relaxation": {"source": "a guess, made by putting other elements into another crystal's structure, with its cell estimated from like compounds, by learned potentials and a fit to DFT's volumes", "space_group": "Cm", "cell": {"a": 10.912, "b": 8.67, "c": 5.357, "beta": 115.54}, "sites": [["Rb", "2a", 0, 0, 0], ["K", "2a", 0.3507, 0, 0.6673], ["Po", "2a", 0.6735, 0, 0.3286], ["Se", "4b", 0.089, 0.2623, 0.5968], ["Se", "4b", 0.2602, 0.2598, 0.0636]]}}, "notes_on_the_results": {"notes": ["The formation energy is relative to bcc Rb, bcc K, simple cubic Po and trigonal Se.", "The relaxed crystal is itself among the listed phases, one built by analogy with a form of RbKTeSe₄.", "No moments survive from a start with parallel spins.", "The band gap is indirect, from Γ to a point near k = (1, 0.33, −0.5). The least direct gap lies at Γ. Here k is in the reciprocal axes of the conventional cell.", "Spin–orbit coupling narrows the gap in r²SCAN+rVV10 little, if at all. In our tests on such compounds of Pb, Bi or Po, that gap was typically 20 to 30% narrower than HSE06's, which may itself be too wide."]}, "run_times": {"relaxation_and_ground_state": ["The learned potential PET-MAD, first guess at the structure, which DFT may not use (7 atoms): 12 s on 4 vCPUs (Intel Xeon).", "r²SCAN+rVV10 single point, 3 runs (7 atoms): from 27 s (30 k-points) to 1.7 min (45 k-points, spin-polarised) on 4 vCPUs (Intel Xeon), summing to 3.0 min.", "r²SCAN+rVV10 relaxation (7 atoms, 45 k-points, 9 steps): 2.4 min on 4 vCPUs (Intel Xeon).", "r²SCAN+rVV10 single point with band energies, 2 runs (7 atoms, 45 k-points): 60 s (bands at 79 k-points) and 62 s (bands at 32 k-points) on 4 vCPUs (Intel Xeon).", "r²SCAN+rVV10+SOC single point with band energies (7 atoms, 30 k-points, bands at 11 k-points): 37 s on 16 vCPUs (Intel Xeon).", "Together these used 40 vCPU-minutes."]}}